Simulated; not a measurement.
{"formula": "Ag2CuPtO4", "space_group": "P2/m", "property": "band gap and magnetic moments under pressure", "method": {"name": "r²SCAN, from cells of slightly less and more volume with the shape and atoms relaxed, at 0 K", "program": "dft", "known_error": "In our tests of r²SCAN on nine mostly stiff crystals without moments, the gap's dE/d ln V was on average 1.0 eV from the measured one and its dE/dP 7 meV per GPa, though a soft crystal's error per GPa can be many times that, and those tests say nothing of a magnet's slopes."}, "notes": ["The slopes leave out spin–orbit coupling, which can change them.", "The remaining notes are on the crystal's structure and ground state.", "r²SCAN can choose the wrong magnetic order, or give one to a crystal that really has none."], "caution": "Some of these results are doubtful; see the notes after them.", "structure": {"cell": {"a": 6.395, "b": 3, "c": 6.293, "beta": 119.45}, "sites": [["Ag", "1a", 0, 0, 0], ["Ag", "1d", 0.5, 0, 0], ["Cu", "1c", 0, 0, 0.5], ["Pt", "1h", 0.5, 0.5, 0.5], ["O", "2m", 0.3675, 0, 0.2578], ["O", "2n", 0.2085, 0.5, 0.5423]], "relaxed_in": "r²SCAN", "starting_structure": "a calculated one, made by putting other elements into a structure from the Materials Project or the Crystallography Open Database and relaxing it with the learned potential PET-OMat"}, "values": {"gap_slope_with_pressure_meV_per_GPa": null, "gap_slope_with_log_volume_eV": null, "least_direct_gap_slope_with_log_volume_eV": -4.04, "log_moment_slope_with_log_volume": -0.6, "hydrostatic_bulk_modulus_GPa": 135}, "ground_state": {"method": "r²SCAN", "program": "dft", "energy_above_hull_meV_per_atom": 0, "band_gap_eV": 0.8, "band_gap_with_spin_orbit_eV": 0.8, "magnetic_order": "antiferromagnetic"}, "notes_on_the_results": {"notes": ["With 2% less and more volume (steps of 0.02 in ln V), and the shape and atoms relaxed, in the same magnetic order, the pressure changes by +2.83 and −2.59 GPa, which is a bulk modulus of 135 GPa. Each 1% of volume changes a by 0.30%, b by 0.30% and c by 0.54%, and the angles too.", "The r²SCAN gap changes by +50 meV when squeezed and by −65 meV when stretched. Those make no single slope. The squeezed side alone gives a dE/d ln V of −2.51 eV and the stretched side −3.24, and neither counts as a result.", "The least direct gap changes by +80 meV when squeezed and by −82 meV when stretched, so its dE/d ln V is −4.04 eV and its dE/dP is 29.8 meV per GPa.", "The integral of the spin density's size, which is 0.10 μB per atom, changes by +1.17% when squeezed and by −1.22% when stretched, so d ln m/d ln V is −0.60.", "The remaining notes are on the crystal's structure and ground state.", "Without a U, the gap in r²SCAN of a compound with moments on an open d shell can be several times too narrow."]}, "run_times": {"this_property": ["r²SCAN relaxation in a fixed cell, 9 runs (16 atoms, 180 k-points, spin-polarised): from 20 s (2 steps) to 52 s (4 steps) on 16 vCPUs (AMD EPYC), summing to 6.0 min.", "r²SCAN single point with band energies, 3 runs (16 atoms, 180 k-points, spin-polarised): from 17 s (bands at 48 k-points) to 26 s (bands at 49 k-points) on 16 vCPUs (AMD EPYC), summing to 62 s.", "Together these used 1.9 vCPU-hours."]}}